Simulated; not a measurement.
{"material": "amorphous Hf₀.₉Y₀.₁O₁.₉₅ on Ge", "family": "amorphous insulators on silicon, germanium and other cubic channels", "design": {"channel": "Ge", "host": "Hf", "guest": "Y", "share": 0.1, "nitrogen": 0}, "what": "band alignment of amorphous Hf₀.₉Y₀.₁O₁.₉₅ and Ge(001), as the mean of 10 stacks", "method": "A stack is periodic, with two abrupt interfaces on Ge(001), and has no native oxide, interlayer, hydrogen or fixed charge. The insulator has just enough extra anions to take the electrons of the faces' cut bonds. The insulator was melted and quenched between the faces by the learned potential PET-MAD, with every mass set to 25 u, under restraints that keep the channel whole, its back bonds free of anions, the anions apart and the film unpolarised. Then r²SCAN relaxed it for up to about eight steps at one k-point, with the channel's inner planes held, and lined up the two sides by the potentials at their atoms. The insulator's edges are medians over 6 cells of the glass alone, which PET-MAD quenched and r²SCAN relaxed. They are from PBE0 with 1/ε∞ of exact exchange, in one snapshot of PET-MAD's zero-point and 300 K vibrations. The channel's edges are HSE06's at r²SCAN's lattice, with the valence edge raised as spin–orbit coupling raises r²SCAN's. The code is our DFT code, but for the channel's lattice and spin–orbit shift and the glass's ε∞, which are VASP's. The optical permittivity is from r²SCAN in VASP.", "check_against_measurements": {"summary": "This method failed its check, against internal photoemission from one group on 12 channels and photoemission from seven groups on silicon. Between channels, a change in the insulator's conduction edge over the channel's valence edge was 0.68 eV off (root mean square), where 0.5 was allowed and predicting no change gives 0.70. A change of insulator was 0.69 eV off for electrons, against 0.64, and 0.87 for holes, against 0.92. Without silica, both were about twice as far off as predicting no change. Against internal photoemission, the conduction edges of insulators other than silica lay 0.5 eV too low on silicon, on average, and 0.5 eV too high on germanium. Barriers for holes were 0.7 eV too high on average, and Al₂O₃'s and HfO₂'s on silicon 0.9 to 2.3 eV too high. Nine of the alloy channels weren't compared, SiGe among them. The channel's gap, which the barrier for electrons subtracts, is unchecked, as are the density, the permittivity and the bonds.", "properties": {}}, "caveats": ["The potential feels no long-range field, and it sets where the ions near the interface end up, and so the interface's dipole. Melting eight pairs again in r²SCAN moved their mean barriers by up to 0.7 eV, and the standard errors leave that out.", "A stack has a gap if r²SCAN gives it over 0.3 eV at its one k-point. The others are averaged in, and the mean is unsound if they are the majority.", "By our own rule, a cell is partly crystallised if its cations' strongest Bragg peak is over half a perfect crystal's. Glassy ones have 0.15 to 0.4 of it, and some lie between.", "The hybrid's gaps of these glasses can miss those of real films by about 2 eV either way. Silica's is 9.9 eV against a measured 8.9 (Afanas'ev and Stesmans, 2000)."], "against_photoemission": "This very pair wasn't compared. In the check's HfO₂ on Ge, the insulator's conduction edge over the channel's valence edge is 0.52 eV above one group's measured value, and the barrier for holes is within 0.1 eV of what follows from that group's gap of the insulator. This design may miss by another amount.", "percent_of_stacks_with_a_gap": 80.0, "channel_gap_ev": 0.618, "values": {"electron_barrier_ev": 2.631, "hole_barrier_ev": 2.916, "insulator_gap_ev": 6.165, "density_g_cm3": 8.477, "optical_permittivity": 4.051}, "standard_errors_of_sampling": {"electron_barrier_ev": 0.101, "hole_barrier_ev": 0.102, "insulator_gap_ev": 0.06, "density_g_cm3": 0.125, "optical_permittivity": 0.063}, "standard_deviation_between_stacks_ev": 0.3, "with_the_glass_edges_from": {"r2scan": {"electron_barrier_ev": 2.008, "hole_barrier_ev": 1.937}, "hse06": {"electron_barrier_ev": 2.39, "hole_barrier_ev": 2.633}, "dielectric_dependent_pbe0_at_rest": {"electron_barrier_ev": 2.753, "hole_barrier_ev": 3.045}}, "partly_crystallised_but_counted_with_the_rest": {"stacks": "0 of 10", "cells_of_the_glass": "0 of 6"}, "definitions": "The barrier for holes is the channel's valence edge less the insulator's, and that for electrons is the insulator's conduction edge less the channel's. By our own rule, the glass's valence edge passes over one filled level for every 20 anions, which in oxides usually puts it 0.2 to 0.7 eV under the highest, and with nitrogen can put it further. Its conduction edge passes over up to as many empty levels that are spread over fewer than ten atoms.", "run_times": ["r²SCAN and HSE06 on the channel's crystal in our DFT code (8 atoms): 44 s on 16 vCPUs (Intel Xeon).", "melt, quench and vibrations of the glass with PET-MAD, 6 runs (106 atoms): 2,317 to 2,906 s each on 4 vCPUs (AMD EPYC).", "r²SCAN relaxation of the glass in our DFT code, 6 runs (106 atoms): 122 to 735 s each on 16 vCPUs (AMD EPYC, Intel Xeon).", "levels of the glass in our DFT code, once with HSE06 and twice with dielectric-dependent PBE0, 6 runs (106 atoms): 489 to 1,132 s each on 16 vCPUs (AMD EPYC, Intel Xeon).", "melt and quench of the insulator on the channel with PET-MAD, 10 runs (225 atoms): 771 to 1,167 s each on 16 vCPUs (AMD EPYC, Intel Xeon).", "r²SCAN relaxation of the stack in our DFT code, 10 runs (225 atoms): 442 to 1,958 s each on 16 vCPUs (AMD EPYC, Intel Xeon)."]}